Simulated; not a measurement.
{"formula": "Sr2CrO5", "space_group": "C2/m", "property": "band gap under pressure", "method": {"name": "r²SCAN, from cells of slightly less and more volume with the shape and atoms relaxed, at 0 K", "program": "dft", "known_error": "In our tests of r²SCAN on nine mostly stiff crystals without moments, the gap's dE/d ln V was on average 1.0 eV from the measured one and its dE/dP 7 meV per GPa, though a soft crystal's error per GPa can be many times that."}, "caution": "Some of these results are doubtful; see the notes after them.", "structure": {"cell": {"a": 13.186, "b": 5.84, "c": 7.247, "beta": 112.35}, "sites": [["Sr", "4i", -0.0025, 0, 0.2423], ["Sr", "4i", 0.3508, 0, 0.8909], ["Cr", "4i", 0.3226, 0, 0.3567], ["O", "4g", 0, 0.2481, 0], ["O", "4i", 0.2018, 0, 0.3695], ["O", "4i", 0.4139, 0, 0.5836], ["O", "8j", 0.1659, 0.2699, 0.7689]], "relaxed_in": "r²SCAN", "starting_structure": "a calculated one from the Open Quantum Materials Database"}, "values": {"gap_slope_with_pressure_meV_per_GPa": -116, "gap_slope_with_log_volume_eV": 3.79, "least_direct_gap_slope_with_log_volume_eV": 3.29, "hydrostatic_bulk_modulus_GPa": 32.6}, "ground_state": {"method": "r²SCAN", "program": "dft", "energy_above_hull_meV_per_atom": 61, "band_gap_eV": 1.1, "magnetic_order": "none"}, "notes_on_the_results": {"notes": ["With 2% less and more volume (steps of 0.02 in ln V), and the shape and atoms relaxed, the pressure changes by +0.69 and −0.62 GPa, which is a bulk modulus of 32.6 GPa. Each 1% of volume changes a by 0.06%, b by 0.28% and c by 0.40%, and the angles too.", "The r²SCAN gap changes by −79 meV when squeezed and by +73 meV when stretched, so dE/d ln V is 3.79 eV and dE/dP is −116.2 meV per GPa.", "The least direct gap changes by −64 meV when squeezed and by +68 meV when stretched, so its dE/d ln V is 3.29 eV and its dE/dP is −101.0 meV per GPa.", "In this method a strain lowers the structure's energy, so it is mechanically unstable, and these results are for it with its symmetry kept.", "The remaining notes are on the crystal's structure and ground state.", "At its size, the gap in r²SCAN is typically 20 to 40% too narrow, by our tests, and can be under half the real one."]}, "run_times": {"this_property": ["r²SCAN relaxation in a fixed cell, 9 runs (16 atoms, 180 k-points): from 13 s (3 steps) to 26 s (5 steps) on 16 vCPUs (AMD EPYC), summing to 3.0 min.", "r²SCAN single point with band energies, 3 runs (16 atoms, 48 k-points): from 8 s to 10 s (both of those: bands at 52 k-points) on 16 vCPUs (AMD EPYC), summing to 26 s.", "Together these used 54 vCPU-minutes."]}}